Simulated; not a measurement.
{"series": "The resistance that guests add to the Σ5 (001) twist boundary of Mo (bcc)", "what_changes": "the guest", "about": "These values are gathered from the members' own records, and the series may have further members that aren't given here. A pair of members is compared in the methods that have both. The methods disagree on it if two put it in opposite orders, each by more than any stated margin, and it's otherwise too close to tell if one is within that margin. Signs are counted likewise. A percentage is null where the mean size is within the margin. Agreement between methods doesn't show that they're right.", "quantities": [{"quantity": "the added specific resistance at 1.01 guests per nm², in fΩ m²", "methods_and_checks": [{"for": ["Ag", "Al", "B", "C", "Cl", "Cu", "F", "H", "Mg", "N", "Ni", "O", "P", "Ru", "S", "Sc", "Si", "Sn", "Ta", "Ti", "W", "Zn"], "about": "Landauer transmission from plane-wave DFT, in r²SCAN, PBEsol and LAK (the meta-GGA of Lebeda, Aschebrock and Kümmel), across one flat, ordered boundary that r²SCAN relaxed from potentials' proposals. The resistance leaves out the perfect crystals' ballistic one. We found no usable measurement of what a known amount of an impurity adds to a boundary's resistance. On elemental metals' clean boundaries this method missed its lab check, as in earlier studies, since real polycrystals resisted up to several times as much. The guests are an ordered array, relaxed from the lowest site that a dilute search found."}, {"for": ["Mn"], "about": "The resistance leaves out the perfect crystals' ballistic one. We found no usable measurement of what a known amount of an impurity adds to a boundary's resistance. On elemental metals' clean boundaries this method missed its lab check, as in earlier studies, since real polycrystals resisted up to several times as much. The guests are an ordered array, relaxed from the lowest site that a dilute search found."}], "members": [{"member": "Ag", "note": "The clean boundary has 1.12 fΩ m² in r²SCAN. In r²SCAN and PBEsol and LAK this cell or the clean one lacks the second, refined self-consistent run, so their difference is less sure. In the transmission's longer slab r²SCAN leaves a force of 0.12 eV/Å on a relaxed atom.", "r²SCAN": 0.01, "PBEsol": 0.01, "LAK": 0.0}, {"member": "Al", "note": "The clean boundary has 1.12 fΩ m² in r²SCAN. In r²SCAN and PBEsol and LAK this cell or the clean one lacks the second, refined self-consistent run, so their difference is less sure. In the transmission's longer slab r²SCAN leaves a force of 0.11 eV/Å on a relaxed atom.", "r²SCAN": 0.03, "PBEsol": 0.02, "LAK": 0.05}, {"member": "B", "note": "The clean boundary has 1.12 fΩ m² in r²SCAN. In r²SCAN and PBEsol and LAK this cell or the clean one lacks the second, refined self-consistent run, so their difference is less sure. In the transmission's longer slab r²SCAN leaves a force of 0.11 eV/Å on a relaxed atom.", "r²SCAN": 0.02, "PBEsol": 0.02, "LAK": 0.03}, {"member": "C", "note": "The clean boundary has 1.12 fΩ m² in r²SCAN. In r²SCAN and PBEsol and LAK this cell or the clean one lacks the second, refined self-consistent run, so their difference is less sure. In the transmission's longer slab r²SCAN leaves a force of 0.11 eV/Å on a relaxed atom.", "r²SCAN": 0.03, "PBEsol": 0.02, "LAK": 0.04}, {"member": "Cl", "note": "The clean boundary has 1.12 fΩ m² in r²SCAN. In r²SCAN and PBEsol and LAK this cell or the clean one lacks the second, refined self-consistent run, so their difference is less sure. In the transmission's longer slab r²SCAN leaves a force of 0.14 eV/Å on a relaxed atom.", "r²SCAN": 0.08, "PBEsol": 0.06, "LAK": 0.11}, {"member": "Cu", "note": "The clean boundary has 1.12 fΩ m² in r²SCAN. In r²SCAN and PBEsol and LAK this cell or the clean one lacks the second, refined self-consistent run, so their difference is less sure. In the transmission's longer slab r²SCAN leaves a force of 0.11 eV/Å on a relaxed atom.", "r²SCAN": 0.01, "PBEsol": 0.0, "LAK": 0.02}, {"member": "F", "note": "The clean boundary has 1.12 fΩ m² in r²SCAN. In r²SCAN and PBEsol and LAK this cell or the clean one lacks the second, refined self-consistent run, so their difference is less sure. In the transmission's longer slab r²SCAN leaves a force of 0.12 eV/Å on a relaxed atom.", "r²SCAN": 0.08, "PBEsol": 0.06, "LAK": 0.1}, {"member": "H", "note": "The clean boundary has 1.12 fΩ m² in r²SCAN. In r²SCAN and PBEsol and LAK this cell or the clean one lacks the second, refined self-consistent run, so their difference is less sure. In the transmission's longer slab r²SCAN leaves a force of 0.11 eV/Å on a relaxed atom.", "r²SCAN": 0.03, "PBEsol": 0.03, "LAK": 0.04}, {"member": "Mg", "note": "The clean boundary has 1.12 fΩ m² in r²SCAN. In r²SCAN and PBEsol and LAK this cell or the clean one lacks the second, refined self-consistent run, so their difference is less sure. In the transmission's longer slab r²SCAN leaves a force of 0.12 eV/Å on a relaxed atom.", "r²SCAN": -0.02, "PBEsol": -0.02, "LAK": -0.03}, {"member": "Mn", "r²SCAN": 0.01, "PBEsol": 0.01, "LDA": 0.01}, {"member": "N", "note": "The clean boundary has 1.12 fΩ m² in r²SCAN. In r²SCAN and PBEsol and LAK this cell or the clean one lacks the second, refined self-consistent run, so their difference is less sure. In the transmission's longer slab r²SCAN leaves a force of 0.11 eV/Å on a relaxed atom.", "r²SCAN": 0.04, "PBEsol": 0.02, "LAK": 0.06}, {"member": "Ni", "note": "The clean boundary has 1.12 fΩ m² in r²SCAN. In r²SCAN and PBEsol and LAK this cell or the clean one lacks the second, refined self-consistent run, so their difference is less sure. In the transmission's longer slab r²SCAN leaves a force of 0.11 eV/Å on a relaxed atom.", "r²SCAN": -0.01, "PBEsol": -0.02, "LAK": 0.0}, {"member": "O", "note": "The clean boundary has 1.12 fΩ m² in r²SCAN. In r²SCAN and PBEsol and LAK this cell or the clean one lacks the second, refined self-consistent run, so their difference is less sure. In the transmission's longer slab r²SCAN leaves a force of 0.12 eV/Å on a relaxed atom.", "r²SCAN": 0.06, "PBEsol": 0.04, "LAK": 0.08}, {"member": "P", "note": "The clean boundary has 1.12 fΩ m² in r²SCAN. In r²SCAN and PBEsol and LAK this cell or the clean one lacks the second, refined self-consistent run, so their difference is less sure. In the transmission's longer slab r²SCAN leaves a force of 0.12 eV/Å on a relaxed atom.", "r²SCAN": 0.01, "PBEsol": 0.0, "LAK": 0.02}, {"member": "Ru", "note": "The clean boundary has 1.12 fΩ m² in r²SCAN. In r²SCAN and PBEsol and LAK this cell or the clean one lacks the second, refined self-consistent run, so their difference is less sure. In the transmission's longer slab r²SCAN leaves a force of 0.11 eV/Å on a relaxed atom.", "r²SCAN": 0.03, "PBEsol": 0.03, "LAK": 0.04}, {"member": "S", "note": "The clean boundary has 1.12 fΩ m² in r²SCAN. In r²SCAN and PBEsol and LAK this cell or the clean one lacks the second, refined self-consistent run, so their difference is less sure. In the transmission's longer slab r²SCAN leaves a force of 0.14 eV/Å on a relaxed atom.", "r²SCAN": 0.07, "PBEsol": 0.05, "LAK": 0.09}, {"member": "Sc", "note": "The clean boundary has 1.12 fΩ m² in r²SCAN. In r²SCAN and PBEsol and LAK this cell or the clean one lacks the second, refined self-consistent run, so their difference is less sure. In the transmission's longer slab r²SCAN leaves a force of 0.12 eV/Å on a relaxed atom.", "r²SCAN": 0.03, "PBEsol": 0.02, "LAK": 0.03}, {"member": "Si", "note": "The clean boundary has 1.12 fΩ m² in r²SCAN. In r²SCAN and PBEsol and LAK this cell or the clean one lacks the second, refined self-consistent run, so their difference is less sure. In the transmission's longer slab r²SCAN leaves a force of 0.11 eV/Å on a relaxed atom.", "r²SCAN": 0.02, "PBEsol": 0.01, "LAK": 0.03}, {"member": "Sn", "note": "The clean boundary has 1.12 fΩ m² in r²SCAN. In r²SCAN and PBEsol and LAK this cell or the clean one lacks the second, refined self-consistent run, so their difference is less sure. In the transmission's longer slab r²SCAN leaves a force of 0.12 eV/Å on a relaxed atom.", "r²SCAN": 0.01, "PBEsol": 0.01, "LAK": 0.0}, {"member": "Ta", "note": "The clean boundary has 1.12 fΩ m² in r²SCAN. In r²SCAN and PBEsol and LAK this cell or the clean one lacks the second, refined self-consistent run, so their difference is less sure. In the transmission's longer slab r²SCAN leaves a force of 0.11 eV/Å on a relaxed atom.", "r²SCAN": 0.01, "PBEsol": 0.01, "LAK": 0.02}, {"member": "Ti", "note": "The clean boundary has 1.12 fΩ m² in r²SCAN. In r²SCAN the guest hardly binds to this boundary, if at all, so it wouldn't gather there. Its site lies 0.0 Å from the plane. In r²SCAN and PBEsol and LAK this cell or the clean one lacks the second, refined self-consistent run, so their difference is less sure. In the transmission's longer slab r²SCAN leaves a force of 0.11 eV/Å on a relaxed atom.", "r²SCAN": 0.01, "PBEsol": 0.01, "LAK": 0.01}, {"member": "W", "note": "The clean boundary has 1.12 fΩ m² in r²SCAN. In r²SCAN the guest hardly binds to this boundary, if at all, so it wouldn't gather there. Its site lies 3.4 Å from the plane, inside a grain. In r²SCAN and PBEsol and LAK this cell or the clean one lacks the second, refined self-consistent run, so their difference is less sure. In the transmission's longer slab r²SCAN leaves a force of 0.11 eV/Å on a relaxed atom.", "r²SCAN": 0.01, "PBEsol": 0.01, "LAK": 0.01}, {"member": "Zn", "note": "The clean boundary has 1.12 fΩ m² in r²SCAN. In r²SCAN and PBEsol and LAK this cell or the clean one lacks the second, refined self-consistent run, so their difference is less sure. In the transmission's longer slab r²SCAN leaves a force of 0.11 eV/Å on a relaxed atom.", "r²SCAN": 0.03, "PBEsol": 0.01, "LAK": 0.04}], "agreement": {"margin": 0.034, "PBEsol against r²SCAN": {"on_each_member's_sign": {"agree": 4, "disagree": 0, "too_close_to_tell": 19}, "on_each_pair's_order": {"agree": 63, "disagree": 0, "too_close_to_tell": 190}, "mean_difference": -0.00826, "mean_absolute_difference_as_percent_of_the_mean_size": null, "mean_absolute_difference_in_changes_between_members_as_percent_of_their_mean_size": null}, "LAK against r²SCAN": {"on_each_member's_sign": {"agree": 5, "disagree": 0, "too_close_to_tell": 17}, "on_each_pair's_order": {"agree": 79, "disagree": 0, "too_close_to_tell": 152}, "mean_difference": 0.00909, "mean_absolute_difference_as_percent_of_the_mean_size": null, "mean_absolute_difference_in_changes_between_members_as_percent_of_their_mean_size": null}}}, {"quantity": "the added specific resistance at 2.01 guests per nm², in fΩ m²", "methods_and_checks": [{"for": ["Ag", "Al", "B", "C", "Cl", "Cu", "F", "H", "Mg", "N", "Ni", "O", "P", "Ru", "S", "Sc", "Si", "Sn", "Ta", "Ti", "W", "Zn"], "about": "Landauer transmission from plane-wave DFT, in r²SCAN, PBEsol and LAK (the meta-GGA of Lebeda, Aschebrock and Kümmel), across one flat, ordered boundary that r²SCAN relaxed from potentials' proposals. The resistance leaves out the perfect crystals' ballistic one. We found no usable measurement of what a known amount of an impurity adds to a boundary's resistance. On elemental metals' clean boundaries this method missed its lab check, as in earlier studies, since real polycrystals resisted up to several times as much. The guests are an ordered array, relaxed from the lowest site that a dilute search found."}, {"for": ["Mn"], "about": "The resistance leaves out the perfect crystals' ballistic one. We found no usable measurement of what a known amount of an impurity adds to a boundary's resistance. On elemental metals' clean boundaries this method missed its lab check, as in earlier studies, since real polycrystals resisted up to several times as much. The guests are an ordered array, relaxed from the lowest site that a dilute search found."}], "members": [{"member": "Ag", "note": "The clean boundary has 1.12 fΩ m² in r²SCAN. In r²SCAN and PBEsol and LAK this cell or the clean one lacks the second, refined self-consistent run, so their difference is less sure. In the transmission's longer slab r²SCAN leaves a force of 0.12 eV/Å on a relaxed atom.", "r²SCAN": 0.16, "PBEsol": 0.14, "LAK": 0.17}, {"member": "Al", "note": "The clean boundary has 1.12 fΩ m² in r²SCAN. In r²SCAN and PBEsol and LAK this cell or the clean one lacks the second, refined self-consistent run, so their difference is less sure. In the transmission's longer slab r²SCAN leaves a force of 0.12 eV/Å on a relaxed atom.", "r²SCAN": 0.07, "PBEsol": 0.05, "LAK": 0.1}, {"member": "B", "note": "The clean boundary has 1.12 fΩ m² in r²SCAN. In r²SCAN and PBEsol and LAK this cell or the clean one lacks the second, refined self-consistent run, so their difference is less sure. In the transmission's longer slab r²SCAN leaves a force of 0.11 eV/Å on a relaxed atom.", "r²SCAN": 0.18, "PBEsol": 0.16, "LAK": 0.2}, {"member": "C", "note": "The clean boundary has 1.12 fΩ m² in r²SCAN. In r²SCAN and PBEsol and LAK this cell or the clean one lacks the second, refined self-consistent run, so their difference is less sure. In the transmission's longer slab r²SCAN leaves a force of 0.11 eV/Å on a relaxed atom.", "r²SCAN": 0.2, "PBEsol": 0.17, "LAK": 0.24}, {"member": "Cl", "note": "The clean boundary has 1.12 fΩ m² in r²SCAN. In r²SCAN and PBEsol and LAK this cell or the clean one lacks the second, refined self-consistent run, so their difference is less sure. In the transmission's longer slab r²SCAN leaves a force of 0.12 eV/Å on a relaxed atom.", "r²SCAN": 0.29, "PBEsol": 0.25, "LAK": 0.31}, {"member": "Cu", "note": "The clean boundary has 1.12 fΩ m² in r²SCAN. In r²SCAN and PBEsol and LAK this cell or the clean one lacks the second, refined self-consistent run, so their difference is less sure. In the transmission's longer slab r²SCAN leaves a force of 0.11 eV/Å on a relaxed atom.", "r²SCAN": -0.03, "PBEsol": -0.04, "LAK": -0.03}, {"member": "F", "note": "The clean boundary has 1.12 fΩ m² in r²SCAN. In r²SCAN and PBEsol and LAK this cell or the clean one lacks the second, refined self-consistent run, so their difference is less sure. In the transmission's longer slab r²SCAN leaves a force of 0.12 eV/Å on a relaxed atom.", "r²SCAN": 0.27, "PBEsol": 0.24, "LAK": 0.3}, {"member": "H", "note": "The clean boundary has 1.12 fΩ m² in r²SCAN. In r²SCAN and PBEsol and LAK this cell or the clean one lacks the second, refined self-consistent run, so their difference is less sure. In the transmission's longer slab r²SCAN leaves a force of 0.11 eV/Å on a relaxed atom.", "r²SCAN": 0.09, "PBEsol": 0.08, "LAK": 0.11}, {"member": "Mg", "note": "The clean boundary has 1.12 fΩ m² in r²SCAN. In r²SCAN and PBEsol and LAK this cell or the clean one lacks the second, refined self-consistent run, so their difference is less sure. In the transmission's longer slab r²SCAN leaves a force of 0.12 eV/Å on a relaxed atom.", "r²SCAN": 0.02, "PBEsol": 0.02, "LAK": 0.01}, {"member": "Mn", "r²SCAN": 0.03, "PBEsol": 0.02, "LDA": 0.01}, {"member": "N", "note": "The clean boundary has 1.12 fΩ m² in r²SCAN. In r²SCAN and PBEsol and LAK this cell or the clean one lacks the second, refined self-consistent run, so their difference is less sure. In the transmission's longer slab r²SCAN leaves a force of 0.11 eV/Å on a relaxed atom.", "r²SCAN": 0.22, "PBEsol": 0.18, "LAK": 0.26}, {"member": "Ni", "note": "The clean boundary has 1.12 fΩ m² in r²SCAN. In r²SCAN and PBEsol and LAK this cell or the clean one lacks the second, refined self-consistent run, so their difference is less sure. In the transmission's longer slab r²SCAN leaves a force of 0.11 eV/Å on a relaxed atom.", "r²SCAN": -0.08, "PBEsol": -0.08, "LAK": -0.08}, {"member": "O", "note": "The clean boundary has 1.12 fΩ m² in r²SCAN. In r²SCAN and PBEsol and LAK this cell or the clean one lacks the second, refined self-consistent run, so their difference is less sure. In the transmission's longer slab r²SCAN leaves a force of 0.12 eV/Å on a relaxed atom.", "r²SCAN": 0.3, "PBEsol": 0.27, "LAK": 0.32}, {"member": "P", "note": "The clean boundary has 1.12 fΩ m² in r²SCAN. From its start at the searched site the grains slid by 0.4 Å, and neighbours' distances changed by up to 0.3 Å. So the boundary has changed its form, and the added resistance includes that. In r²SCAN and PBEsol and LAK this cell or the clean one lacks the second, refined self-consistent run, so their difference is less sure. In the transmission's longer slab r²SCAN leaves a force of 0.12 eV/Å on a relaxed atom.", "r²SCAN": -0.02, "PBEsol": -0.03, "LAK": -0.02}, {"member": "Ru", "note": "The clean boundary has 1.12 fΩ m² in r²SCAN. In r²SCAN and PBEsol and LAK this cell or the clean one lacks the second, refined self-consistent run, so their difference is less sure. In the transmission's longer slab r²SCAN leaves a force of 0.11 eV/Å on a relaxed atom.", "r²SCAN": 0.08, "PBEsol": 0.07, "LAK": 0.09}, {"member": "S", "note": "The clean boundary has 1.12 fΩ m² in r²SCAN. In r²SCAN and PBEsol and LAK this cell or the clean one lacks the second, refined self-consistent run, so their difference is less sure. In the transmission's longer slab r²SCAN leaves a force of 0.12 eV/Å on a relaxed atom.", "r²SCAN": 0.28, "PBEsol": 0.25, "LAK": 0.3}, {"member": "Sc", "note": "The clean boundary has 1.12 fΩ m² in r²SCAN. In r²SCAN and PBEsol and LAK this cell or the clean one lacks the second, refined self-consistent run, so their difference is less sure. In the transmission's longer slab r²SCAN leaves a force of 0.12 eV/Å on a relaxed atom.", "r²SCAN": 0.14, "PBEsol": 0.13, "LAK": 0.15}, {"member": "Si", "note": "The clean boundary has 1.12 fΩ m² in r²SCAN. In r²SCAN and PBEsol and LAK this cell or the clean one lacks the second, refined self-consistent run, so their difference is less sure. In the transmission's longer slab r²SCAN leaves a force of 0.11 eV/Å on a relaxed atom.", "r²SCAN": -0.03, "PBEsol": -0.04, "LAK": -0.03}, {"member": "Sn", "note": "The clean boundary has 1.12 fΩ m² in r²SCAN. In r²SCAN and PBEsol and LAK this cell or the clean one lacks the second, refined self-consistent run, so their difference is less sure. In the transmission's longer slab r²SCAN leaves a force of 0.12 eV/Å on a relaxed atom.", "r²SCAN": 0.1, "PBEsol": 0.08, "LAK": 0.1}, {"member": "Ta", "note": "The clean boundary has 1.12 fΩ m² in r²SCAN. In r²SCAN and PBEsol and LAK this cell or the clean one lacks the second, refined self-consistent run, so their difference is less sure. In the transmission's longer slab r²SCAN leaves a force of 0.11 eV/Å on a relaxed atom.", "r²SCAN": 0.06, "PBEsol": 0.04, "LAK": 0.07}, {"member": "Ti", "note": "The clean boundary has 1.12 fΩ m² in r²SCAN. In r²SCAN the guest hardly binds to this boundary, if at all, so it wouldn't gather there. Its site lies 0.0 Å from the plane. In r²SCAN and PBEsol and LAK this cell or the clean one lacks the second, refined self-consistent run, so their difference is less sure. In the transmission's longer slab r²SCAN leaves a force of 0.11 eV/Å on a relaxed atom.", "r²SCAN": 0.07, "PBEsol": 0.06, "LAK": 0.08}, {"member": "W", "note": "The clean boundary has 1.12 fΩ m² in r²SCAN. In r²SCAN the guest hardly binds to this boundary, if at all, so it wouldn't gather there. Its site lies 3.4 Å from the plane, inside a grain. In r²SCAN and PBEsol and LAK this cell or the clean one lacks the second, refined self-consistent run, so their difference is less sure. In the transmission's longer slab r²SCAN leaves a force of 0.11 eV/Å on a relaxed atom.", "r²SCAN": 0.02, "PBEsol": 0.02, "LAK": 0.02}, {"member": "Zn", "note": "The clean boundary has 1.12 fΩ m² in r²SCAN. In r²SCAN and PBEsol and LAK this cell or the clean one lacks the second, refined self-consistent run, so their difference is less sure. In the transmission's longer slab r²SCAN leaves a force of 0.12 eV/Å on a relaxed atom.", "r²SCAN": 0.06, "PBEsol": 0.04, "LAK": 0.08}], "agreement": {"margin": 0.034, "PBEsol against r²SCAN": {"on_each_member's_sign": {"agree": 17, "disagree": 0, "too_close_to_tell": 6}, "on_each_pair's_order": {"agree": 206, "disagree": 0, "too_close_to_tell": 47}, "mean_difference": -0.0174, "mean_absolute_difference_as_percent_of_the_mean_size": 14.3, "mean_absolute_difference_in_changes_between_members_as_percent_of_their_mean_size": 10.2}, "LAK against r²SCAN": {"on_each_member's_sign": {"agree": 17, "disagree": 0, "too_close_to_tell": 5}, "on_each_pair's_order": {"agree": 195, "disagree": 0, "too_close_to_tell": 36}, "mean_difference": 0.0136, "mean_absolute_difference_as_percent_of_the_mean_size": 11.6, "mean_absolute_difference_in_changes_between_members_as_percent_of_their_mean_size": 11.7}}}]}